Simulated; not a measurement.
{"series": "Core levels after a step on α-cristobalite SiO₂(101) with 4.9 NH₂ per nm²: HfL₄ binds at N–H and loses L as HL", "what_changes": "the ligand L", "about": "These values are gathered from the members' own records, and the series may have further members that aren't given here. A pair of members is compared in the methods that have both. The methods disagree on it if two put it in opposite orders, each by more than any stated margin, and it's otherwise too close to tell if one is within that margin. Signs are counted likewise. A percentage is null where the mean size is within the margin. Agreement between methods doesn't show that they're right.", "quantities": [{"quantity": "Hf 4f7/2 binding energy from the clean face's vacuum level, in eV", "methods_and_checks": ["Plane-wave PAW DFT in VASP 6.6.1, as the difference of total energies with and without a core hole, corrected on a surface for the hole's periodic images. Each functional takes the same structure, which r²SCAN+rVV10 in our DFT code relaxed, mostly from a learned potential's proposal. Each element's binding energies are tied to one measured line, so the functionals' agreement on their size shows little, and it's their changes between members that test them. The runs have a frozen core, and on our test molecules r²SCAN's 2p shifts of Al, Si, P and S were on average 6 to 7% larger than all-electron PySCF's, by up to 0.6 eV, and some metals' were off by as large a share or more. A small shift whose initial- and final-state parts nearly cancel can be off by a larger one. A member with unlike atoms of an element gives the sort that its note names. Unless the quantity names an element, that atom can be of another element from one member to the next, as the one that binds comes first. Outside metals each face has its own zero, its vacuum level, so a change of binding energy between faces includes that of their potentials, and spectra wouldn't show it as it stands. Members can differ in their site and coverage, and their own records have the known errors."], "members": [{"member": "Cl", "note": "4f7/2 of Hf in Cl3Hf, bonded to 3 Cl, and to 3 N of the surface; its sort is unchecked against measurements", "r²SCAN": 21.06, "HSE06": 21.07, "PBEsol": 20.64}, {"member": "NEtMe", "note": "4f7/2 of Hf in C9H24HfN3, bonded to 3 N, and to 2 N of the surface; its sort is unchecked against measurements", "r²SCAN": 19.62, "HSE06": 19.62, "PBEsol": 19.32}], "agreement": {"margin": 0.1, "all methods": {"on_each_member's_sign": {"agree": 2, "disagree": 0}, "on_each_pair's_order": {"agree": 1, "disagree": 0}}, "HSE06 against r²SCAN": {"on_each_member's_sign": {"agree": 2, "disagree": 0}, "on_each_pair's_order": {"agree": 1, "disagree": 0}, "mean_difference": 0.005, "mean_absolute_difference_as_percent_of_the_mean_size": 0.0, "mean_absolute_difference_in_changes_between_members_as_percent_of_their_mean_size": 0.7}, "PBEsol against r²SCAN": {"on_each_member's_sign": {"agree": 2, "disagree": 0}, "on_each_pair's_order": {"agree": 1, "disagree": 0}, "mean_difference": -0.36, "mean_absolute_difference_as_percent_of_the_mean_size": 1.8, "mean_absolute_difference_in_changes_between_members_as_percent_of_their_mean_size": 8.3}}}]}